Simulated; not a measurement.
{"formula": "C6H2O2F4", "space_group": "P2_1/c", "property": "Bader charges", "method": {"name": "r²SCAN+rVV10, with Bader's analysis of the density", "program": "our DFT code", "known_error": "In our tests on over 100 crystals, our DFT code's and VASP's mean charges of an element differed by 0.01 e in the median, and by about 0.3 e at most, in perchlorates, where our DFT code's match a calculation with all the electrons."}, "notes": ["Sites are numbered by element in the order of the structure's list, and are given only where an element's atoms differ by 0.05 e or more.", "A Bader charge is not an oxidation state: in a salt it's usually smaller, and in an alloy it also counts how the atoms share the space.", "Our own script averages the atoms' charges, and gives any maximum of the density on a bond between two like atoms of a non-metal or metalloid to those atoms.", "The remaining notes are on the crystal's structure and ground state.", "In a crystal of molecules, the gap in r²SCAN+rVV10 was typically 35 to 45% narrower than by G₀W₀ in our tests."], "values": {"mean_charges_e": {"C": 0.63, "H": 0.65, "O": -1.19, "F": -0.67}, "charges_of_unlike_sites_e": {"C1": 0.6, "C2": 0.62, "C3": 0.67}, "mean_basin_volumes_Å3": {"C": 7.7, "H": 1.6, "O": 15.9, "F": 14.9}}, "structure": {"cell": {"a": 6.48, "b": 4.697, "c": 9.803, "beta": 108.09}, "sites": [["C", "4e", 0.0655, 0.1992, 0.1062], ["C", "4e", 0.1479, 0.695, 0.4814], ["C", "4e", 0.2182, 0.005, 0.0904], ["H", "4e", 0.4658, 0.1795, 0.2306], ["O", "4e", 0.4269, 0, 0.1768], ["F", "4e", 0.1275, 0.1076, 0.7117], ["F", "4e", 0.2887, 0.6141, 0.9607]], "relaxed_in": "r²SCAN+rVV10", "starting_structure": "a measured one from the Crystallography Open Database"}, "ground_state": {"method": "r²SCAN+rVV10", "program": "our DFT code", "energy_above_hull_meV_per_atom": 317, "magnetic_order": "none"}, "notes_on_the_results": {"notes": ["The remaining notes are on the crystal's structure and ground state.", "Its volume ends 8% smaller than in the measured structure from which it began. The calculation leaves out thermal and zero-point expansion."]}, "run_times": {"this_property": ["Our DFT code, r²SCAN+rVV10 single point with Bader charges (28 atoms, 140 k-points): 16 s on 16 vCPUs (AMD EPYC)."]}}